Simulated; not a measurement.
{"formula": "GdRh5", "space_group": "P6/mmm", "property": "magnetic moments under pressure", "method": {"name": "r²SCAN, from cells of slightly less and more volume with the shape and atoms relaxed, at 0 K", "program": "dft", "known_error": "In our tests of r²SCAN on three strongly magnetic metals, the net moment's fall with pressure was within 12% of the measured one in two of them, but three times too small in YFe₂, and in 29 crystals whose d ln m/d ln V was 1 or more, another meta-GGA found no magnetic order in half, and typically differed by a factor of two in the rest."}, "notes": ["The remaining notes are on the crystal's structure and ground state.", "r²SCAN can choose the wrong magnetic order in a metal."], "caution": "The crystal's structure or ground state is in some doubt; see the notes after the results.", "values": {"log_moment_slope_with_log_volume": 0.18, "hydrostatic_bulk_modulus_GPa": 194}, "structure": {"cell": {"a": 5.196, "c": 4.293}, "sites": [["Gd", "1a", 0, 0, 0], ["Rh", "2c", "1/3", "2/3", 0], ["Rh", "3g", 0.5, 0, 0.5]], "relaxed_in": "r²SCAN", "starting_structure": "a measured one from the Crystallography Open Database"}, "ground_state": {"method": "r²SCAN", "program": "dft", "energy_above_hull_meV_per_atom": 70, "magnetic_order": "ferromagnetic", "kind_of_order_is_decided_in_this_method": false}, "notes_on_the_results": {"notes": ["With 2% less and more volume (steps of 0.02 in ln V), and the shape and atoms relaxed, in the same magnetic order, the pressure changes by +4.08 and −3.70 GPa, which is a bulk modulus of 194 GPa. Each 1% of volume changes a by 0.37% and c by 0.25%.", "The integral of the spin density's size, which is 1.26 μB per atom, changes by −0.32% when squeezed and by +0.39% when stretched, so d ln m/d ln V is 0.18. The net moment changes by +0.017 and −0.023 μB per formula unit.", "The remaining notes are on the crystal's structure and ground state.", "The magnetic order is undecided, since the lowest states are too close to rank with confidence."]}, "run_times": {"this_property": ["r²SCAN relaxation in a fixed cell, 5 runs (6 atoms, 1,200 k-points, spin-polarised, 1 step): 11 to 14 s each on 16 vCPUs (AMD EPYC), summing to 59 s."]}}